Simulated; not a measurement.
{"formula": "Li7TaO6", "space_group": "R3", "property": "point defect", "of": {"defect": "Mg on Li's site", "site": ["Li", "3a", 0, 0, 0]}, "method": {"name": "HSE06 supercell at one k-point, with the atoms held where r²SCAN left them after a search in PBEsol, and corrected for its size", "program": "VASP 6.6.1, with our DFT code for the band gap and the permittivities, and pydefect 0.10.1 for the correction", "known_error": "Twenty donors' levels were 0.13 eV from measured ones on average, but the eight deeper than 0.1 eV were 0.3 off and the worst 1.2."}, "notes": ["Only the nearest neighbours are listed, so longer bonds may be left out.", "In such a compound of Ta, HSE06's gap may be too wide as well as too narrow, and the levels' depths err with it.", "The remaining notes are on the crystal's structure and ground state.", "In a wide-gap oxide of Ti, V, Nb, Ta, Mo or W, the gap in r²SCAN is typically 0 to 15% below the measured edge of absorption, by our tests."], "caution": "Some of these results are doubtful; see the notes after them.", "structure": {"cell": {"a": 5.516, "c": 14.574}, "sites": [["Li", "3a", 0, 0, 0], ["Li", "9b", 0.0059, 0.3893, 0.4619], ["Li", "9b", 0.0163, 0.7291, 0.564], ["Ta", "3a", 0, 0, 0.3475], ["O", "9b", 0.0487, 0.6766, 0.0949], ["O", "9b", 0.0555, 0.3539, 0.932]], "relaxed_in": "r²SCAN", "starting_structure": "a calculated one from the Materials Project"}, "values": {"host_band_gap_eV": 6.1, "stable_charges": [1, 0], "further_charges_may_be_stable": true, "transition_levels": [{"charges": "+1/0", "above_valence_band_eV": 5.37, "below_conduction_band_eV": 0.73}]}, "ground_state": {"method": "r²SCAN", "program": "our DFT code", "energy_above_hull_meV_per_atom": 35, "magnetic_order": "none"}, "notes_on_the_results": {"notes": ["Charges from +1 to −1 were calculated, in a supercell of 84 atoms whose images lie 9.7 Å apart. There, at one mean-value k-point, away from Γ, VASP relaxed ten defect structures with PBEsol, and then, with r²SCAN, the best at each charge that the defect held. A relaxation stops, often at its first step in the second functional, once it is predicted to gain under 4 meV more in the first or 8 meV in the second, and that gain is counted. One that runs out of steps may have up to 50 meV left. The size correction (after Kumagai and Oba) uses a static permittivity of 11.4 to 14.2 by axis. Of three sites it is on the one that is lowest at a charge of +1, by 0.54 and 0.62 eV in PBEsol. Its other charges were started only there, and on another site its levels may differ.", "VASP then ran HSE06 on two of the defect's structures and on the perfect cell, with the atoms held. Those are the states that were stable in r²SCAN or might become so, and the hybrid hasn't tested any other charge. The valence-band top is the perfect cell's highest level, moved by r²SCAN's step from its k-point to the true top, and the gap of 6.1 eV is HSE06's by our DFT code. These values leave out spin–orbit coupling, which narrows the ground state's gap by 0.05 eV.", "As the Fermi level rises through the gap, the defect's charge goes from +1 to 0. (+1/0) lies 5.37 eV above the valence-band top and 0.73 eV below the conduction-band bottom. No negative state was found to be stable in the gap (but no starting structure put a second electron into the first one's distortion).", "Counting from the valence-band top, the study from r²SCAN's energies, in the same gap, has (+1/0) at 4.69 eV. That study's energy at a charge of 0 isn't plain r²SCAN's, whose self-interaction tends to spread a carrier. The trapped electron's energy is taken from its orbital, as calculated in the same structure without that carrier.", "At a charge of +1, it has 6 O at 2.09 to 2.19 Å and 3 Li at 2.61 Å, where Li had 6 O at 2.07 to 2.38 Å and 3 Li at 2.45 Å. At a charge of 0, with one unpaired electron and 86% of the atoms' spin on one Ta, it has 6 O at 2.05 to 2.21 Å and 3 Li at 2.58 to 2.61 Å, where Li had 6 O at 2.07 to 2.38 Å and 3 Li at 2.45 Å.", "With self-interaction taken out, the study in r²SCAN traps an electron 1.41 eV from the conduction-band bottom, at a charge of 0. Methods can differ by half an eV or more on such a carrier, even on one structure.", "At a charge of −1 the extra electrons spread widely from each of the search's usual starting structures that settled in PBEsol, whose conduction band lies too low. A DX centre isn't ruled out."]}, "run_times": {"this_property": ["Our DFT code, HSE06 single point with band energies (14 atoms, 50 k-points, bands at 4 k-points): 29 s on 16 vCPUs (AMD EPYC).", "Our DFT code, r²SCAN single point with band energies (14 atoms, 196 k-points, bands at 4 k-points): 10 s on 4 vCPUs (AMD EPYC).", "Our DFT code, r²SCAN DFPT Γ-point phonons, permittivity and Born charges with their ground state (14 atoms, 4×4×4 k-mesh, further k-points of its own for the field's response): 13 s on 16 vCPUs (AMD EPYC).", "pydefect, finite-size charge corrections, 16 runs: 2 to 3 s each on 4 vCPUs, summing to 34 s.", "Its runs, timed or not, include those on the perfect crystal, and the semilocal search for the defect's structures."]}}